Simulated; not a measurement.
{"film": "amorphous Ga–Zn oxide (Ga:Zn = 2:1)", "defect": "an oxygen vacancy", "method": "Plane-wave PAW DFT in VASP 6.6.1, with the potentials In_d, Ga_d_GW, Zn, O and H, at 450 eV, in a periodic amorphous cell of about 72 metal atoms, made self-consistent at the one k-point (¼, ¼, ¼). Each run begins with a rough one in PBEsol, which in a charged cell gives a BRMIX warning, as it starts from neutral atoms. Every run is a single point at a structure that r²SCAN relaxed in our DFT code, in a cell that a learned potential had quenched. A defect's structure is a minimum from a search about one site. It needn't be the lowest there, nor its charge the stable one. The cell has one defect for about 100 O, and a uniform background cancels any charge. Its O are matched to the perfect film's by the least movement, which also names any vacant site, and a distance from the defect is from the nearest of that site and its H. The O K edge is the absorption of X-rays by one O's 1s electron, in the dipole approximation, as the mean of three polarisations. The cell is made self-consistent, without spin, with a whole 1s electron or half of one taken from that O and from the cell, in the meta-GGA r²SCAN or LAK. With that density held, the empty levels are found at four special k-points. A line's energy is its level, plus the cost in total energy of the whole hole in the same functional, plus one constant for each method, which puts crystalline ZnO's highest peak at 537.6 eV, the median of seven published spectra, which span 1.1 eV. Lines are Gaussians, 1 eV wide at half height, and there are no vibrations or excitations of a second electron. Everything is for 528 to 548 eV. The edge is where the cross-section first reaches 0.25 Mb, the mean energy is weighted by it, and a peak is a maximum that stands out by 3% of the highest. An initial-state shift is the depth of r²SCAN's 1s level with no hole, less the mean in the perfect cell. For that, the levels of the half of the atoms that lie furthest from the defect are aligned with the perfect cell's. The O is the hydroxyl's, or at a vacancy the one within 4 Å whose level the vacancy changes most, up or down. It's compared with the O at the same site of the perfect film. A film's spectrum would be the mean over all its O. In, Ga and Zn count as bonded to O within 2.65, 2.35 and 2.5 Å, and to H within 2.45, 2.2 and 2.25, and H to O within 1.3.", "film's_making": "The film is modelled by 8 cubic, periodic and stoichiometric cells of 168 atoms, with no surface and no hydrogen of their own. A learned potential cooled each from a melt, at 10 K/ps from 1,900 to 700 K, at no pressure. r²SCAN relaxed the cells to zero pressure, though a cube keeps a shear stress of about 1 GPa, and aged them: it put a vacancy (neutral, and +2) or a proton at each O, or a hydride beside each metal atom, relaxed, undid that and relaxed again, and kept any form that was over 0.04 eV lower with no O–O or metal–metal bond. A wider search can still find lower ones. A sputtered or ALD film isn't made so, and its structure may differ.", "known_errors": "At three sites in r²SCAN with a whole hole, a 3×3×3 mesh in place of the four k-points changed the cross-section by 1% on average, and moved the edge and peaks by at most 0.1 eV, though a faint peak can come or go. No larger cell was tried, and no second code has repeated a spectrum.", "lab_check": "Six measured peaks of crystalline β-Ga₂O₃, In₂O₃ and Mg(OH)₂ were compared with our nearest ones. On the scale that we had fixed beforehand, from the highest peaks of ZnO and MgO, r²SCAN's with a whole hole were 1.0 eV off on average, or 30% of the peaks' spacing, which misses our bar of 15%. That matched different peaks of MgO, so after seeing the spectra we set the scale here on ZnO alone. On it the miss is 0.5 eV (15%) with a whole hole in either functional, which is no fresh test. Half a hole does as well on the oxides, but gives no separate first peak in the hydroxide. The heights weren't checked, and we found no measured spectrum of a film like these or of a defect.", "series": "O K edges: oxygen vacancies in amorphous Ga–Zn oxide (Ga:Zn = 2:1)", "cell": {"name": "cell 8, site 138", "atoms_with_no_defect": "Ga48 Zn24 O96", "side_Å": 12.94, "film's_density_g/cm³": 5.08}, "charge": "0", "metals_about_the_vacant_site_in_the_perfect_film": "Ga2Zn2", "atoms_within_4_Å_of_the_defect_or_described_below,_by_their_numbers_in_this_cell,_xyz_in_Å": "the vacant site: 0.00 0.00 0.00; Zn 68: 1.27 0.99 -0.01; Zn 48: -1.02 1.03 0.75; Ga 2: -0.02 -0.61 -1.75; O 113: -1.68 -0.52 1.72; O 103: 1.24 -1.89 -0.99; Ga 13: -0.26 -1.74 1.82; O 105: 2.97 0.16 -0.34; O 162: 1.29 -1.07 2.52; O 117: 0.22 1.68 2.51; O 148: -1.27 0.20 -2.81; O 85: 1.54 -0.01 -2.83; O 157: -0.48 -3.13 0.68; O 143: 1.33 3.03 0.30; O 160: -0.85 -2.35 -2.19; O 122: -2.27 2.55 0.68; Ga 17: 2.92 -1.35 -1.43; Ga 12: 0.17 -3.46 -1.02; Zn 64: 1.85 0.75 3.17; Zn 61: -3.54 -1.09 1.18; O 73: -0.77 3.50 -1.71", "about_this_form": ["The perfect film here is a lower form of the cell, to which the search for this defect led."], "O": "atom 143", "is": "the most changed O within 4 Å", "neighbours_(and_how_many_O_each_metal_has)": "Ga at 1.84 Å (4 O), Ga at 1.87 Å (4 O), Zn at 2.06 Å (2 O)", "from_the_defect_Å": 3.32, "in_the_perfect_film": "Ga at 1.85 Å (4 O), Ga at 1.88 Å (4 O), Zn at 1.97 Å (4 O)", "moved_from_there_Å": 0.13, "initial-state_shift_in_r²SCAN_eV": 0.54, "of_which_the_change_from_the_perfect_film_eV": -0.26, "absorption_in_the_perfect_film": {"cross-section_in_Mb_at_every_0.5_eV_from_528_eV": {"r²SCAN, whole hole": "0.00 0.00 0.00 0.00 0.00 0.00 0.00 0.00 0.01 0.06 0.36 0.99 1.35 1.30 1.12 0.92 0.86 0.85 0.82 0.85 0.80 0.69 0.62 0.57 0.50 0.48 0.47 0.41 0.34 0.30 0.30 0.32 0.34 0.37 0.40 0.39 0.37 0.36 0.36 0.39 0.41", "r²SCAN, half a hole": "0.00 0.00 0.00 0.00 0.00 0.00 0.00 0.00 0.02 0.11 0.30 0.58 0.88 1.18 1.27 1.19 1.10 1.01 0.98 0.94 0.94 0.96 0.93 0.80 0.70 0.70 0.63 0.51 0.43 0.40 0.39 0.38 0.42 0.47 0.47 0.43 0.41 0.40 0.41 0.42 0.46", "LAK, whole hole": "0.00 0.00 0.00 0.00 0.00 0.00 0.00 0.00 0.01 0.09 0.47 1.10 1.33 1.22 1.03 0.88 0.84 0.83 0.80 0.81 0.75 0.65 0.60 0.54 0.48 0.46 0.45 0.39 0.33 0.30 0.30 0.32 0.33 0.35 0.38 0.38 0.36 0.35 0.37 0.39 0.40"}, "peaks_in_eV_(and_Mb)": {"r²SCAN, whole hole": "534.1 (1.36), 545.1 (0.40)", "r²SCAN, half a hole": "534.9 (1.27), 544.7 (0.48)", "LAK, whole hole": "534.0 (1.33)"}, "edge_eV": {"r²SCAN, whole hole": 532.88, "r²SCAN, half a hole": 532.89, "LAK, whole hole": 532.78}, "mean_energy_eV": {"r²SCAN, whole hole": 538.63, "r²SCAN, half a hole": 539.02, "LAK, whole hole": 538.57}}, "absorption_with_the_defect": {"cross-section_in_Mb_at_every_0.5_eV_from_528_eV": {"r²SCAN, whole hole": "0.00 0.00 0.00 0.00 0.00 0.00 0.00 0.02 0.10 0.32 0.72 1.15 1.24 0.95 0.76 0.74 0.77 0.86 0.94 0.93 0.85 0.79 0.69 0.54 0.44 0.41 0.38 0.35 0.31 0.29 0.30 0.31 0.34 0.38 0.38 0.34 0.36 0.41 0.44 0.44 0.43", "r²SCAN, half a hole": "0.00 0.00 0.00 0.00 0.00 0.00 0.01 0.04 0.15 0.34 0.55 0.89 1.10 0.96 0.85 0.90 0.95 1.00 1.01 1.03 1.13 1.13 0.94 0.72 0.65 0.59 0.51 0.44 0.38 0.37 0.36 0.38 0.44 0.45 0.39 0.39 0.43 0.47 0.48 0.48 0.47", "LAK, whole hole": "0.00 0.00 0.00 0.00 0.00 0.00 0.00 0.03 0.12 0.36 0.78 1.19 1.16 0.87 0.74 0.74 0.78 0.87 0.91 0.88 0.81 0.75 0.65 0.51 0.42 0.39 0.36 0.33 0.30 0.28 0.30 0.31 0.33 0.36 0.36 0.33 0.35 0.40 0.44 0.43 0.42"}, "peaks_in_eV_(and_Mb)": {"r²SCAN, whole hole": "533.8 (1.27), 537.2 (0.95), 544.7 (0.39)", "r²SCAN, half a hole": "534.0 (1.10), 538.3 (1.15), 544.3 (0.45)", "LAK, whole hole": "533.7 (1.25), 537.0 (0.91), 544.7 (0.37)"}, "edge_eV": {"r²SCAN, whole hole": 532.37, "r²SCAN, half a hole": 532.28, "LAK, whole hole": 532.32}, "mean_energy_eV": {"r²SCAN, whole hole": 538.57, "r²SCAN, half a hole": 538.87, "LAK, whole hole": 538.51}}, "change_from_the_perfect_film_eV": {"edge": {"r²SCAN, whole hole": -0.5, "r²SCAN, half a hole": -0.61, "LAK, whole hole": -0.46}, "mean energy": {"r²SCAN, whole hole": -0.06, "r²SCAN, half a hole": -0.16, "LAK, whole hole": -0.06}}, "run_times": ["r²SCAN ground state, with core levels and field gradients, in VASP, 2 runs (167 to 168 atoms): 357 to 559 s each on 16 vCPUs (AMD EPYC).", "r²SCAN single point with a core hole, and its absorption at that density, in VASP, 2 runs (167 to 168 atoms): 2,328 to 2,385 s each on 16 vCPUs (AMD EPYC).", "r²SCAN single point with half a core hole, and its absorption at that density, in VASP, 2 runs (167 to 168 atoms): 2,222 to 2,505 s each on 16 vCPUs (AMD EPYC).", "LAK single point with a core hole, and its absorption at that density, in VASP, 2 runs (167 to 168 atoms): 1,971 to 3,105 s each on 16 vCPUs (AMD EPYC).", "LAK ground state, with core levels and field gradients, in VASP, 2 runs (167 to 168 atoms): 576 to 837 s each on 16 vCPUs (AMD EPYC, Intel Xeon)."]}